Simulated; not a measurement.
{"material": "amorphous Ta₅₀Ti₃₂Bi₁₈ oxide", "nominal_atomic_percent": {"Bi": 5.7, "O": 68.35, "Ta": 15.82, "Ti": 10.13}, "how_its_cells_were_made": "The learned potential PET-MAD-S 1.6 cooled 6 melts of about 100 atoms (starting temperature 3800 to 4300 K) at 84 to 95 K/ps, with its pressure corrected to DFT's, to 45% of their starting temperature, and then to 300 K in a few ps. VASP, in r²SCAN+rVV10 without spin, then relaxed each glass's atoms and volume at 0 K. Springs kept the hot anions from pairing. So fast a quench leaves more disorder than a real glass has, and the composition may really crystallise or unmix.", "cell": "Number 2 of 6. One cell's values scatter about the glass's.", "atoms_in_the_cell": {"Bi": 6, "O": 69, "Ta": 16, "Ti": 10}, "structure": {"method": "A learned potential's quench, last relaxed in r²SCAN+rVV10 by our DFT code.", "cubic_cell_side_angstrom": 11.005, "positions_angstrom": {"Bi": [[5.69, 0.14, 0.74], [10.27, 6.84, 4.92], [7.25, 9.3, 3.98], [8.22, 5.47, 8.46], [1.77, 1.4, 6.02], [2.93, 6.68, 4.51]], "O": [[5.52, 9.34, 2.73], [1.52, 0.48, 0.82], [0.57, 8.85, 1.78], [10.37, 0.03, 10.51], [0.82, 0.13, 3.59], [0.17, 0.27, 7.12], [7.46, 3.67, 9.17], [8.98, 2.48, 6.48], [9.02, 6.0, 1.4], [3.78, 3.2, 9.49], [5.34, 2.82, 7.41], [1.57, 5.74, 6.09], [3.82, 0.11, 10.27], [5.93, 1.52, 9.93], [7.71, 10.81, 6.77], [7.4, 8.95, 9.26], [10.52, 5.31, 8.92], [4.71, 5.39, 5.41], [1.71, 9.97, 9.38], [5.49, 9.11, 10.92], [0.31, 2.5, 4.76], [4.31, 10.78, 5.13], [0.51, 7.78, 7.95], [6.69, 4.68, 2.67], [9.17, 7.79, 3.21], [7.23, 6.4, 10.15], [8.82, 8.03, 6.12], [1.22, 3.05, 7.24], [4.94, 5.84, 8.77], [6.64, 3.09, 4.88], [7.15, 5.01, 6.36], [2.59, 4.57, 3.13], [2.69, 4.86, 0.69], [6.3, 0.93, 3.3], [3.42, 0.45, 2.69], [6.7, 7.28, 1.64], [6.68, 7.29, 7.64], [2.45, 8.85, 3.82], [9.44, 0.22, 5.02], [4.88, 2.93, 2.68], [9.99, 4.89, 6.41], [8.87, 9.0, 1.02], [4.39, 7.11, 10.82], [4.23, 7.75, 5.9], [4.37, 8.66, 8.6], [7.22, 2.35, 1.04], [0.43, 6.13, 0.51], [0.39, 6.27, 2.95], [8.73, 1.2, 8.72], [8.91, 5.36, 4.18], [9.8, 0.92, 1.99], [3.91, 2.51, 5.11], [2.75, 1.2, 8.21], [5.06, 10.96, 7.62], [1.99, 5.39, 8.93], [5.07, 4.61, 0.38], [10.17, 7.96, 10.35], [1.01, 2.23, 10.08], [3.29, 9.17, 1.18], [8.71, 2.76, 3.68], [2.36, 9.66, 6.77], [2.11, 7.7, 10.2], [9.56, 9.65, 8.24], [7.73, 0.08, 10.89], [6.26, 8.99, 5.98], [9.5, 2.73, 10.85], [6.77, 7.14, 4.31], [0.39, 3.17, 1.81], [4.32, 6.46, 2.57]], "Ta": [[7.87, 2.14, 10.09], [1.98, 10.0, 2.5], [8.45, 3.92, 5.41], [10.28, 1.28, 3.81], [10.89, 1.68, 0.59], [6.9, 2.76, 2.79], [7.85, 9.02, 7.34], [3.77, 4.95, 9.94], [10.17, 7.59, 1.46], [0.57, 6.81, 9.65], [3.43, 9.03, 10.22], [4.61, 1.52, 8.54], [9.02, 9.79, 10.3], [0.74, 4.77, 7.4], [5.9, 7.5, 9.55], [1.18, 4.87, 1.91]], "Ti": [[4.51, 1.14, 3.87], [9.27, 0.72, 7.02], [5.17, 3.63, 5.8], [2.02, 0.76, 9.97], [5.04, 7.93, 1.63], [4.29, 4.64, 1.99], [5.92, 6.84, 5.89], [4.3, 9.64, 6.51], [0.87, 9.59, 7.76], [7.77, 6.2, 2.66]]}}, "density": {"method": "The volume that VASP's r²SCAN+rVV10 gave after the learned potential's quench.", "known_error": "It was 4% from the measured density (root mean square) in 45 oxide glasses and dense films.", "g_per_cm3": 7.14}, "thermal_conductivity": {"method": "Calculated by the harmonic theory of Allen and Feldman, in r²SCAN+rVV10 without spin, by our plane-wave PAW DFT code. That relaxed the cell's atoms again at its volume, to 0.003 eV/Å, and found its force constants by perturbation theory, at 500 eV and Γ. They were interpolated to 4×4×4 wavevectors, with the long-ranged forces of the Born charges. A mode's diffusivity sums its couplings to the others by the heat flux, and we gave that sum's delta function a Gaussian's standard deviation of 1.1 meV, which is four spacings of the lower half of the modes. The modes have Bose–Einstein statistics, and the structure is frozen at every temperature. Anharmonicity, the long free paths of sound waves, any electrons' heat and a film's interfaces are left out.", "known_error": "It usually reads low, and it failed its check on films. For about 55 bulk oxide glasses at room temperature, it gave a median 0.8 of the measured value, and 0.65 to 1.1 for eight in ten. About a quarter of those were measured as diffusivities, which we multiplied by our own heat capacities. For 19 oxide and nitride films the median was 0.8 too, but that range was 0.5 to 1.6, and it predicted the changes between one laboratory's films no better than assuming none. In–Zn and In–Ga–Zn oxides read 0.45 to 0.75, and no oxide of Hf or Zr could be checked. Other temperatures are nearly unchecked, and the cold values can be much lower still, as Si₃N₄'s was at 100 K.", "at_300_k_w_per_m_k": 0.791, "along_x_y_and_z_at_300_k_w_per_m_k": [0.793, 0.823, 0.758], "by_temperature_w_per_m_k": {"100 K": 0.393, "150 K": 0.544, "200 K": 0.654, "250 K": 0.733, "300 K": 0.791, "400 K": 0.865, "500 K": 0.907, "600 K": 0.933}}, "dielectric_response": {"method": "Perturbation theory in r²SCAN+rVV10 by our DFT code, on a shifted 2×2×2 mesh, with the ions' part from the harmonic modes at Γ. One soft mode can dominate that part in a cell.", "known_error": "These weren't themselves checked against measurements. In 356 oxide cells both constants were a median 2% above those of a method in VASP, whose static constant erred by about 25% against measured oxides. That one was 1.6 to 1.8 times too high for five of nine films with much La or Zr, and only 0.4 to 0.6 of the four highest measured constants, those of Nb₂O₅, SrTa₂O₆, LaLuO₃ and a bismuth borate.", "electronic_dielectric_constant": 4.98, "static_dielectric_constant": 26.5, "mean_born_charges_e": {"Bi": 4.61, "O": -2.62, "Ta": 6.38, "Ti": 5.13}}, "run_times": ["r²SCAN+rVV10 relaxation, perturbation theory with a field and Allen–Feldman sums in our DFT code (101 atoms): 646 s on 16 vCPUs (AMD EPYC)."]}